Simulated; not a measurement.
{"series": "on several surfaces: first GaMe₃ binds at X–H and loses Me as CH₄; and in this step O₃ enters the grafted atom's bond to Me", "what_changes": "the surface", "about": "These values are gathered from the members' own records, and the series may have further members that aren't given here. A pair of members is compared in the methods that have both. The methods disagree on it if two put it in opposite orders, each by more than any stated margin, and it's otherwise too close to tell if one is within that margin. Signs are counted likewise. A percentage is null where the mean size is within the margin. Agreement between methods doesn't show that they're right.", "quantities": [{"quantity": "the reaction energy, in eV", "methods_and_checks": ["Plane-wave PAW DFT on slabs in the DFT code, with no zero-point terms. A learned potential proposed the structures, r²SCAN+rVV10 converged them, and any other method is a single point on those. This sort of step hasn't been checked against measurements. Where 17 of our saddles' energies from the gas were set against experiments, mostly for small molecules on silicon and metals, r²SCAN+rVV10 was off by 0.38 eV on average (70% of their mean size), and too low in 16. On the same structures the error was 0.30 eV (55%) in rev-vdW-DF2, 0.28 eV (51%) in RPBE. RPBE has no dispersion term, so can put a state that dispersion binds, as it does a large adsorbed molecule, far too high. The methods' agreement is therefore also counted without it."], "members": [{"member": "hydroxylated β-Ga₂O₃(010), with 5.8 terminal OH and 5.8 bridging OH per nm²", "note": "Its own record lists a doubt.", "r²SCAN+rVV10": -3.59, "HSE06-D3(BJ)": -3.42, "rev-vdW-DF2": -3.19, "RPBE": -2.4, "ωB97M-V": -3.77}, {"member": "α-cristobalite SiO₂(101) with 4.9 single silanols per nm²", "note": "Its own record lists a doubt. In RPBE another of its products lies lower.", "r²SCAN+rVV10": -3.12, "HSE06-D3(BJ)": -3.09, "rev-vdW-DF2": -2.82, "RPBE": -2.17, "ωB97M-V": -3.3}], "agreement": {"margin": 0.03, "all methods but RPBE": {"on_each_member's_sign": {"agree": 2, "disagree": 0}, "on_each_pair's_order": {"agree": 1, "disagree": 0}}, "all methods": {"on_each_member's_sign": {"agree": 2, "disagree": 0}, "on_each_pair's_order": {"agree": 1, "disagree": 0}}, "HSE06-D3(BJ) against r²SCAN+rVV10": {"on_each_member's_sign": {"agree": 2, "disagree": 0}, "on_each_pair's_order": {"agree": 1, "disagree": 0}, "mean_difference": 0.1, "mean_absolute_difference_as_percent_of_the_mean_size": 3.0, "mean_absolute_difference_in_changes_between_members_as_percent_of_their_mean_size": 29.8}, "rev-vdW-DF2 against r²SCAN+rVV10": {"on_each_member's_sign": {"agree": 2, "disagree": 0}, "on_each_pair's_order": {"agree": 1, "disagree": 0}, "mean_difference": 0.35, "mean_absolute_difference_as_percent_of_the_mean_size": 10.4, "mean_absolute_difference_in_changes_between_members_as_percent_of_their_mean_size": 21.3}, "ωB97M-V against r²SCAN+rVV10": {"on_each_member's_sign": {"agree": 2, "disagree": 0}, "on_each_pair's_order": {"agree": 1, "disagree": 0}, "mean_difference": -0.18, "mean_absolute_difference_as_percent_of_the_mean_size": 5.4, "mean_absolute_difference_in_changes_between_members_as_percent_of_their_mean_size": 0.0}, "RPBE against r²SCAN+rVV10": {"on_each_member's_sign": {"agree": 2, "disagree": 0}, "on_each_pair's_order": {"agree": 1, "disagree": 0}, "mean_difference": 1.07, "mean_absolute_difference_as_percent_of_the_mean_size": 31.9, "mean_absolute_difference_in_changes_between_members_as_percent_of_their_mean_size": 51.1}}}]}